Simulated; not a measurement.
{"material": "amorphous SiO₂/largely crystalline HfO₂ with an oxide layer of 75% Tm and 25% C", "family": "dipole layers between amorphous silica and largely crystalline hafnia", "design": {"dopant": "Tm", "codopant": "C", "share": 25}, "added_cations_1e14_per_cm2": {"C": 1.81, "Tm": 5.44}, "method": "Learned potentials made this structure. NEP89 quenched the two films, and PET-MAD relaxed them, and then, with every mass set to 25 u, melted the middle of the stack at 5000 K, held it at 3200 K for 4.5 ps, cooled it to 1400 K in 9 ps and then to 100 K, and relaxed it. r²SCAN in our DFT code at 500 eV (PAW, Γ point, dipole correction) then relaxed it for up to 12 steps, towards 0.12 eV/Å. Atoms tagged 0 stayed where the potentials put them, and those tagged 2 moved as one body. The undoped stacks' and crystalline oxides' values were calculated beforehand in our DFT code, with the same PAW files. A threshold shift is the vacuum step of a blank, which is the same stack with a layer of HfO₂, less this stack's. The learned potential is poor for open 4f shells, so it melted Lu in place of Tm, and only the DFT relaxation tells the two apart. There Tm is trivalent, with its 4f electrons held in the core, so their levels are left out of the gap. In trials with C alone, no chain of bonds joined the silica to the hafnia in 12 of 16 cells. The shift of such a cell is that of two separate faces with the oxide between them, and not of a bonded gate stack. About half of the carbon was free CO₂.", "check_against_measurements": "This method missed its check: for six elements, differences between mean shifts were 0.32 V off, where 0.25 was allowed and predicting no change gives 0.44. That supports a large change's direction, and not its size. The other quantities are unchecked. No measured shift was compared for C. No measured shift was compared for Tm.", "limits": "There is no silicon channel, gate metal or fixed charge, and the layer was put at the interface by hand. The potentials have no explicit long-range electrostatics. PET-MAD's energies favour large dipoles more than r²SCAN's do, so it probably exaggerates differences between layers. The slab's free faces can set its gap. The melt's height is fixed by an assumed volume for each oxide, which the added thickness mostly repeats.", "note": "This is one small glass. Its step scatters from glass to glass by 0.6 to 1.2 V, depending on the layer, so only the mean of many is a prediction. A state's shares are as our DFT code divides it among the atoms, and another division would give other shares.", "caution": "Some of these results are doubtful; see the notes after them.", "zero_of_the_shifts": "The blank only adds HfO₂ to HfO₂, which should shift nothing, yet its vacuum step lies 0.26 ± 0.05 V from that of the stack with no layer, for an unknown cause. So the zero of these shifts is unsure by about that much, and those from the blank were mostly more negative than the measured ones.", "threshold_shift_of_all_cells_V": {"mean": -0.318, "standard_error": 0.092, "cells": 124, "mean_from_the_stack_with_no_layer": -0.047}, "r2SCAN": {"vacuum_step_hafnia_less_silica_eV": 0.055, "slab_gap_eV": 3.81, "highest_filled_state_shares": {"O": 0.95, "Si": 0.0, "Hf": 0.05, "Tm": 0.0, "C": 0.0}, "lowest_empty_state_shares": {"O": 0.67, "Si": 0.14, "Hf": 0.07, "Tm": 0.09, "C": 0.02}, "threshold_shift_V": -1.58, "largest_force_left_eV_per_angstrom": 1.236, "dopants": {"C": {"effective_coordination_number": 2.48, "oxygen_bond_angstrom": 1.22, "share_of_its_oxygens_on_Si": 0.0, "share_of_its_oxygens_on_Hf": 0.0}, "Tm": {"effective_coordination_number": 5.45, "oxygen_bond_angstrom": 2.221, "share_of_its_oxygens_on_Si": 0.26, "share_of_its_oxygens_on_Hf": 0.68}}, "Si_O_Si_bridges": 44, "oxygens_on_one_Si": 8, "O_O_bonds": 0}, "structure_from_the_learned_potentials": {"cell_angstrom": [10.5, 10.5, 29.0], "elements": "O Si Si O O O Si O O O O Si O Si Si O Si Si O O O Si Si O O O O O O O O O Si O O O Si Si O O O Si O O O O Si O Si O Si O O O O Si O O Si Si O O Si Si O O Si O Si O O O Hf O O Hf O O Hf O O O Hf Hf Hf O O Hf O O Hf O O Hf O O O Hf O O O O O O Hf Hf O O O O O O O O O O O Hf Hf O O O O O O Hf Hf O O Hf O O Hf Hf Hf O O O O Hf O Hf Hf Hf O O Tm Tm Tm C O O O O O Tm O C O O Tm Tm O O O", "tags": "110111100111101011111011101101111001010000000011000001100111110010010000122122112221122122111222111111122111211212221221112122122211222221111221111111111111111111111", "positions_angstrom": [[1.499, 2.415, 9.345], [1.635, 8.018, 9.286], [0.545, 3.571, 8.709], [8.241, 2.535, 11.526], [0.058, 4.625, 9.804], [5.944, 3.41, 12.274], [7.15, 0.32, 13.876], [4.433, 6.752, 5.122], [5.133, 9.379, 5.618], [8.71, 8.973, 10.501], [4.855, 5.492, 9.345], [10.038, 6.02, 10.401], [1.895, 0.212, 14.896], [8.955, 9.348, 6.758], [5.31, 9.577, 11.89], [5.259, 4.156, 5.178], [9.65, 6.397, 13.475], [8.107, 8.799, 12.017], [0.488, 2.771, 11.63], [2.385, 0.857, 11.673], [8.691, 6.4, 9.587], [8.358, 6.497, 8.012], [2.328, 9.681, 11.761], [5.641, 0.265, 13.022], [5.746, 1.974, 10.11], [4.256, 7.725, 7.559], [0.413, 7.337, 10.079], [9.893, 5.746, 11.992], [6.817, 6.023, 7.936], [8.875, 8.832, 18.132], [8.829, 7.763, 13.036], [6.485, 8.452, 11.988], [5.922, 0.556, 9.314], [9.848, 2.943, 7.734], [9.446, 10.3, 7.972], [1.33, 9.042, 12.828], [4.066, 5.213, 5.556], [1.893, 2.34, 10.937], [5.896, 3.523, 7.588], [5.955, 1.586, 5.662], [10.474, 4.151, 5.445], [6.244, 3.152, 6.042], [1.408, 8.662, 7.795], [2.59, 8.597, 5.554], [10.284, 9.016, 5.833], [8.441, 7.936, 7.332], [6.756, 2.981, 10.942], [9.87, 0.744, 10.556], [6.064, 0.06, 6.276], [7.864, 3.404, 5.856], [1.165, 8.214, 6.262], [2.559, 4.74, 5.108], [1.379, 4.453, 7.611], [7.509, 0.444, 9.353], [3.14, 3.23, 11.33], [1.242, 4.994, 6.06], [0.971, 6.608, 6.091], [2.614, 6.733, 9.231], [9.687, 1.804, 11.815], [8.963, 10.325, 9.57], [5.209, 10.019, 10.333], [7.036, 4.164, 9.874], [9.262, 3.897, 6.52], [3.867, 6.323, 8.349], [3.809, 9.132, 12.273], [5.434, 0.229, 7.776], [4.122, 8.143, 5.961], [2.133, 9.23, 10.219], [6.134, 4.733, 8.649], [9.126, 5.378, 7.162], [7.634, 10.082, 6.119], [3.843, 5.244, 7.155], [1.572, 8.762, 14.864], [5.394, 7.721, 22.075], [5.392, 10.444, 21.882], [0.898, 1.912, 14.701], [8.893, 7.72, 22.074], [7.145, 5.234, 23.836], [0.117, 2.082, 18.27], [7.398, 3.658, 16.354], [8.896, 10.444, 21.882], [0.142, 2.794, 23.886], [8.893, 3.941, 23.463], [9.134, 4.686, 16.591], [7.245, 2.478, 18.14], [3.642, 5.235, 23.837], [8.891, 2.47, 22.074], [3.616, 7.534, 17.906], [3.642, 8.043, 23.889], [7.143, 2.793, 23.892], [8.761, 10.183, 19.808], [0.086, 1.129, 20.129], [7.361, 1.836, 14.251], [8.894, 9.19, 23.465], [0.144, 8.043, 23.888], [0.144, 10.485, 23.839], [6.982, 6.42, 20.25], [0.154, 7.646, 18.435], [10.355, 1.404, 16.356], [5.805, 6.092, 13.655], [3.734, 3.986, 19.737], [7.059, 9.128, 19.878], [9.092, 6.367, 17.602], [0.142, 5.235, 23.837], [1.894, 3.94, 23.463], [5.342, 5.275, 19.778], [1.842, 0.9, 18.201], [5.546, 1.33, 18.232], [7.143, 10.483, 23.839], [3.616, 0.799, 20.191], [1.784, 6.146, 17.794], [8.895, 5.194, 21.879], [3.541, 6.54, 20.017], [1.894, 10.443, 21.882], [5.394, 5.195, 21.881], [5.394, 2.47, 22.076], [3.872, 4.832, 16.079], [5.394, 3.941, 23.464], [7.143, 6.606, 22.363], [5.35, 6.404, 18.028], [0.368, 6.409, 20.058], [0.02, 9.087, 19.952], [1.894, 2.469, 22.074], [4.756, 9.04, 18.486], [3.643, 2.794, 23.89], [3.643, 1.354, 22.365], [1.962, 5.164, 19.687], [7.144, 8.042, 23.891], [1.892, 5.194, 21.88], [1.893, 9.19, 23.464], [7.217, 1.178, 20.225], [1.466, 3.478, 18.709], [0.142, 6.605, 22.362], [5.394, 9.191, 23.465], [0.142, 1.355, 22.364], [1.893, 7.721, 22.072], [3.643, 10.484, 23.84], [3.503, 6.081, 13.433], [9.164, 3.498, 18.224], [1.739, 10.225, 19.791], [0.221, 8.694, 16.301], [7.142, 1.355, 22.365], [3.643, 6.606, 22.363], [5.516, 10.457, 19.718], [7.414, 9.894, 15.159], [0.376, 4.009, 15.88], [9.112, 10.102, 16.397], [1.889, 5.47, 15.607], [4.042, 2.382, 12.966], [4.28, 3.666, 15.765], [6.485, 3.83, 19.198], [8.693, 0.902, 18.148], [8.134, 10.288, 12.658], [2.043, 8.607, 18.633], [0.538, 6.713, 14.311], [3.493, 2.284, 18.522], [2.397, 3.061, 14.145], [4.652, 6.086, 13.549], [4.979, 3.546, 14.662], [2.938, 7.668, 15.903], [7.072, 3.82, 14.143], [7.198, 7.463, 18.524], [9.979, 1.441, 13.378], [4.045, 2.651, 16.457], [8.742, 5.354, 14.409]]}, "structure_after_r2SCAN": {"cell_angstrom": [10.5, 10.5, 29.0], "elements": "O Si Si O O O Si O O O O Si O Si Si O Si Si O O O Si Si O O O O O O O O O Si O O O Si Si O O O Si O O O O Si O Si O Si O O O O Si O O Si Si O O Si Si O O Si O Si O O O Hf O O Hf O O Hf O O O Hf Hf Hf O O Hf O O Hf O O Hf O O O Hf O O O O O O Hf Hf O O O O O O O O O O O Hf Hf O O O O O O Hf Hf O O Hf O O Hf Hf Hf O O O O Hf O Hf Hf Hf O O Tm Tm Tm C O O O O O Tm O C O O Tm Tm O O O", "tags": "110111100111101011111011101101111001010000000011000001100111110010010000122122112221122122111222111111122111211212221221112122122211222221111221111111111111111111111", "positions_angstrom": [[1.403, 2.42, 9.426], [1.646, 7.984, 9.237], [0.545, 3.571, 8.709], [8.162, 2.582, 11.511], [0.079, 4.615, 9.852], [5.824, 3.551, 12.172], [6.856, 0.613, 13.657], [4.433, 6.752, 5.122], [5.133, 9.379, 5.618], [8.442, 9.052, 10.338], [4.857, 5.495, 9.344], [10.05, 6.055, 10.369], [2.185, 0.867, 14.123], [8.955, 9.348, 6.758], [5.15, 9.698, 11.844], [5.259, 4.156, 5.178], [9.614, 6.792, 13.326], [7.902, 9.027, 11.885], [0.42, 2.51, 11.922], [2.463, 0.874, 11.37], [8.69, 6.391, 9.576], [8.358, 6.497, 8.012], [2.298, 9.766, 11.54], [5.349, 0.5, 12.888], [5.632, 2.045, 10.082], [4.256, 7.725, 7.559], [0.386, 7.392, 10.019], [9.878, 5.929, 11.96], [6.817, 6.023, 7.936], [8.757, 9.777, 17.566], [8.846, 8.158, 12.854], [6.326, 8.587, 12.031], [5.886, 0.644, 9.287], [9.848, 2.943, 7.734], [9.446, 10.3, 7.972], [1.12, 9.303, 12.5], [4.066, 5.213, 5.556], [1.819, 2.344, 10.992], [5.896, 3.523, 7.588], [5.955, 1.586, 5.662], [10.474, 4.151, 5.445], [6.244, 3.152, 6.042], [1.408, 8.662, 7.795], [2.59, 8.597, 5.554], [10.284, 9.016, 5.833], [8.441, 7.936, 7.332], [6.669, 3.024, 10.909], [9.79, 0.73, 10.525], [6.064, 0.06, 6.276], [7.864, 3.404, 5.856], [1.165, 8.214, 6.262], [2.559, 4.74, 5.108], [1.379, 4.453, 7.611], [7.489, 0.692, 9.237], [2.925, 3.35, 11.5], [1.242, 4.994, 6.06], [0.971, 6.608, 6.091], [2.567, 6.661, 9.185], [9.449, 1.609, 11.874], [8.852, 10.395, 9.492], [5.196, 10.07, 10.274], [7.064, 4.167, 9.837], [9.262, 3.897, 6.52], [3.867, 6.323, 8.349], [3.682, 9.166, 12.217], [5.434, 0.229, 7.776], [4.122, 8.143, 5.961], [2.254, 9.207, 10.048], [6.134, 4.733, 8.649], [9.126, 5.378, 7.162], [7.634, 10.082, 6.119], [3.843, 5.244, 7.155], [1.584, 9.378, 14.476], [5.229, 8.764, 21.452], [5.228, 11.487, 21.258], [0.886, 2.311, 14.11], [8.729, 8.763, 21.45], [6.981, 6.277, 23.213], [0.02, 3.117, 17.565], [7.248, 4.338, 16.01], [8.731, 11.486, 21.259], [-0.022, 3.836, 23.263], [8.729, 4.984, 22.84], [8.887, 5.563, 16.344], [7.128, 3.319, 17.861], [3.478, 6.278, 23.213], [8.727, 3.512, 21.45], [3.484, 8.441, 17.414], [3.478, 9.086, 23.265], [6.978, 3.836, 23.269], [8.702, 11.165, 19.186], [-0.058, 2.145, 19.461], [7.076, 2.118, 14.127], [8.73, 10.233, 22.842], [-0.02, 9.085, 23.265], [-0.02, 11.528, 23.216], [6.761, 7.489, 19.592], [0.016, 8.588, 17.891], [10.429, 2.078, 15.77], [5.731, 6.768, 13.829], [3.555, 4.973, 19.297], [6.971, 10.179, 19.347], [8.965, 7.344, 17.086], [-0.022, 6.278, 23.213], [1.73, 4.983, 22.84], [5.186, 6.268, 19.17], [1.769, 1.945, 17.59], [5.396, 2.246, 17.668], [6.979, 11.526, 23.216], [3.478, 1.794, 19.567], [1.737, 7.058, 17.264], [8.731, 6.237, 21.256], [3.397, 7.555, 19.43], [1.73, 11.486, 21.258], [5.23, 6.238, 21.257], [5.23, 3.512, 21.453], [3.711, 4.785, 16.242], [5.23, 4.984, 22.84], [6.978, 7.648, 21.74], [5.164, 7.276, 17.363], [0.22, 7.392, 19.48], [-0.08, 10.074, 19.36], [1.73, 3.512, 21.451], [4.828, 9.88, 17.933], [3.479, 3.836, 23.266], [3.479, 2.397, 21.741], [1.83, 6.114, 19.15], [6.98, 9.085, 23.267], [1.728, 6.237, 21.257], [1.729, 10.233, 22.841], [7.102, 2.19, 19.607], [1.354, 4.45, 18.19], [-0.022, 7.648, 21.739], [5.23, 10.234, 22.842], [-0.022, 2.397, 21.74], [1.729, 8.764, 21.449], [3.479, 11.527, 23.217], [3.453, 6.436, 13.489], [8.955, 4.408, 17.996], [1.6, 11.272, 19.166], [0.175, 9.565, 15.777], [6.978, 2.398, 21.742], [3.478, 7.648, 21.739], [5.372, 11.399, 19.142], [7.191, 10.13, 14.852], [0.1, 4.694, 15.908], [8.986, 10.936, 15.759], [1.812, 5.743, 15.297], [3.946, 2.643, 13.158], [4.166, 3.871, 15.456], [6.2, 4.726, 18.71], [8.611, 1.82, 17.462], [7.771, 10.625, 12.301], [1.959, 9.642, 18.031], [0.475, 7.095, 14.165], [3.405, 3.331, 17.933], [2.149, 3.886, 14.068], [4.592, 6.609, 13.677], [4.878, 4.195, 14.417], [3.03, 8.463, 15.399], [7.019, 4.205, 13.945], [6.88, 8.626, 17.881], [9.645, 1.228, 13.441], [3.905, 2.666, 15.646], [8.592, 5.834, 14.186]]}, "notes_on_the_results": {"known_limit": "Where our DFT code holds a lanthanide's 4f shell in the core, it uses pslibrary's PAW files with an added f projector. That projector was set by agreement with VASP, so a repeat in VASP isn't wholly independent. "}, "run_times": ["melt and quench of 2 cells with the learned potential PET-MAD, 64 runs (165 atoms): 2,733 to 6,020 s each on 4 vCPUs (AMD EPYC).", "r²SCAN relaxation in our DFT code, 126 runs (165 atoms): 150 to 1,183 s each on 16 vCPUs (AMD EPYC, Intel Xeon).", "HSE06 single point in our DFT code, 4 runs (165 atoms): 540 to 1,807 s each on 16 vCPUs (AMD EPYC, Intel Xeon)."]}